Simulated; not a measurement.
{"material": "amorphous Al₀.₈Sc₀.₂O₁.₅ on InP", "family": "amorphous insulators on silicon, germanium and other cubic channels", "design": {"channel": "InP", "host": "Al", "guest": "Sc", "share": 0.2, "nitrogen": 0}, "what": "one periodic stack of amorphous Al₀.₈Sc₀.₂O₁.₅ and InP(001), with two interfaces", "formula": "Al53In48Sc13O111P40", "method": "A stack is periodic, with two abrupt interfaces on InP(001), and has no native oxide, interlayer, hydrogen or fixed charge. Both of the channel's faces end in In. The insulator has just enough extra anions to take the electrons of the faces' cut bonds. The insulator was melted and quenched between the faces by the learned potential PET-MAD, with every mass set to 25 u, under restraints that keep the channel whole, its back bonds free of anions, the anions apart and the film unpolarised. Then r²SCAN relaxed it for up to about eight steps at one k-point, with the channel's inner planes held, and lined up the two sides by the potentials at their atoms. The insulator's edges are medians over 6 cells of the glass alone, which PET-MAD quenched and r²SCAN relaxed. They are from PBE0 with 1/ε∞ of exact exchange, in one snapshot of PET-MAD's zero-point and 300 K vibrations. The channel's edges are HSE06's at r²SCAN's lattice, with the valence edge raised as spin–orbit coupling raises r²SCAN's. The code is our DFT code, but for the channel's lattice and spin–orbit shift and the glass's ε∞, which are VASP's.", "check_against_measurements": {"summary": "This method failed its check, against internal photoemission from one group on 12 channels and photoemission from seven groups on silicon. Between channels, a change in the insulator's conduction edge over the channel's valence edge was 0.68 eV off (root mean square), where 0.5 was allowed and predicting no change gives 0.70. A change of insulator was 0.69 eV off for electrons, against 0.64, and 0.87 for holes, against 0.92. Without silica, both were about twice as far off as predicting no change. Against internal photoemission, the conduction edges of insulators other than silica lay 0.5 eV too low on silicon, on average, and 0.5 eV too high on germanium. Barriers for holes were 0.7 eV too high on average, and Al₂O₃'s and HfO₂'s on silicon 0.9 to 2.3 eV too high. Nine of the alloy channels weren't compared, SiGe among them. The channel's gap, which the barrier for electrons subtracts, is unchecked, as are the density, the permittivity and the bonds.", "properties": {}}, "caveats": ["The potential feels no long-range field, and it sets where the ions near the interface end up, and so the interface's dipole. Melting eight pairs again in r²SCAN moved their mean barriers by up to 0.7 eV, and the standard errors leave that out.", "A stack has a gap if r²SCAN gives it over 0.3 eV at its one k-point. The others are averaged in, and the mean is unsound if they are the majority.", "By our own rule, a cell is partly crystallised if its cations' strongest Bragg peak is over half a perfect crystal's. Glassy ones have 0.15 to 0.4 of it, and some lie between.", "The hybrid's gaps of these glasses can miss those of real films by about 2 eV either way. Silica's is 9.9 eV against a measured 8.9 (Afanas'ev and Stesmans, 2000)."], "against_photoemission": "This very pair wasn't compared. In the check's Al₂O₃ on InP, the insulator's conduction edge over the channel's valence edge is within 0.1 eV of one group's measured value, and the barrier for holes is 1.08 eV above what follows from that group's gap of the insulator. This design may miss by another amount.", "this_stack": {"electron_barrier_ev": 3.142, "hole_barrier_ev": 2.511, "r2scan_gap_at_one_k_point_ev": 1.757}, "mean_of_all_stacks": {"electron_barrier_ev": 2.96, "hole_barrier_ev": 2.693, "percent_with_a_gap": 100.0}, "partly_crystallised": false, "strongest_bragg_peak_of_the_cations": 0.148, "mean_atom_of_the_channel_faces": {"bonds_to_insulator_anions": 2.375, "bonds_to_insulator_cations": 0.5, "bonds_along_the_face": 0.0, "share_with_under_four_bonds": 0.062}, "largest_force_left_ev_angstrom": 0.043, "quench_ps": 13.8, "structure_from_learned_potential": {"lattice_angstrom": [[11.81, 0.0, 0.0], [0.0, 11.81, 0.0], [0.0, 0.0, 32.076]], "sites_fractional": [["In", 0.0275, 0.0197, 0.4629], ["In", 0.2297, 0.2339, 0.4477], ["In", 0.9821, 0.4924, 0.4658], ["In", 0.2756, 0.7706, 0.4666], ["In", 0.5278, 0.0041, 0.4565], ["In", 0.7595, 0.2513, 0.4557], ["In", 0.5357, 0.535, 0.4702], ["In", 0.7453, 0.7595, 0.4561], ["P", 0.1234, 0.3887, 0.4139], ["P", 0.3889, 0.1302, 0.4142], ["P", 0.1359, 0.878, 0.4171], ["P", 0.3815, 0.6246, 0.4201], ["P", 0.6292, 0.3896, 0.418], ["P", 0.8902, 0.1218, 0.4139], ["P", 0.6307, 0.8784, 0.4069], ["P", 0.8829, 0.6332, 0.4165], ["In", 0.0045, 0.2543, 0.3677], ["In", 0.2552, 0.0027, 0.3686], ["In", 0.0062, 0.7577, 0.3694], ["In", 0.2585, 0.5065, 0.3694], ["In", 0.5081, 0.2626, 0.369], ["In", 0.76, 0.0066, 0.3668], ["In", 0.4971, 0.7465, 0.3685], ["In", 0.7548, 0.5068, 0.3692], ["P", 0.125, 0.125, 0.3222], ["P", 0.375, 0.375, 0.3222], ["P", 0.125, 0.625, 0.3222], ["P", 0.375, 0.875, 0.3222], ["P", 0.625, 0.125, 0.3222], ["P", 0.875, 0.375, 0.3222], ["P", 0.625, 0.625, 0.3222], ["P", 0.875, 0.875, 0.3222], ["In", 0.0, 0.0, 0.2761], ["In", 0.25, 0.25, 0.2761], ["In", 0.0, 0.5, 0.2761], ["In", 0.25, 0.75, 0.2761], ["In", 0.5, 0.0, 0.2761], ["In", 0.75, 0.25, 0.2761], ["In", 0.5, 0.5, 0.2761], ["In", 0.75, 0.75, 0.2761], ["P", 0.125, 0.375, 0.2301], ["P", 0.375, 0.125, 0.2301], ["P", 0.125, 0.875, 0.2301], ["P", 0.375, 0.625, 0.2301], ["P", 0.625, 0.375, 0.2301], ["P", 0.875, 0.125, 0.2301], ["P", 0.625, 0.875, 0.2301], ["P", 0.875, 0.625, 0.2301], ["In", 0.0, 0.25, 0.1841], ["In", 0.25, 0.0, 0.1841], ["In", 0.0, 0.75, 0.1841], ["In", 0.25, 0.5, 0.1841], ["In", 0.5, 0.25, 0.1841], ["In", 0.75, 0.0, 0.1841], ["In", 0.5, 0.75, 0.1841], ["In", 0.75, 0.5, 0.1841], ["P", 0.125, 0.125, 0.1381], ["P", 0.375, 0.375, 0.1381], ["P", 0.125, 0.625, 0.1381], ["P", 0.375, 0.875, 0.1381], ["P", 0.625, 0.125, 0.1381], ["P", 0.875, 0.375, 0.1381], ["P", 0.625, 0.625, 0.1381], ["P", 0.875, 0.875, 0.1381], ["In", 0.0054, 0.9968, 0.0921], ["In", 0.2511, 0.2501, 0.0887], ["In", 0.0069, 0.497, 0.0899], ["In", 0.2547, 0.7444, 0.0877], ["In", 0.4981, 0.9971, 0.092], ["In", 0.7644, 0.2378, 0.0946], ["In", 0.4903, 0.507, 0.0931], ["In", 0.7571, 0.7447, 0.0929], ["P", 0.1284, 0.3755, 0.0398], ["P", 0.3775, 0.1197, 0.0416], ["P", 0.1239, 0.8737, 0.0442], ["P", 0.3752, 0.612, 0.0374], ["P", 0.6296, 0.3732, 0.0597], ["P", 0.8867, 0.1218, 0.0443], ["P", 0.6227, 0.8621, 0.0495], ["P", 0.8873, 0.6306, 0.0435], ["In", 1.0, 0.2536, 0.9934], ["In", 0.2378, 0.0012, 0.9956], ["In", 0.9944, 0.7659, 0.9918], ["In", 0.2304, 0.4996, 0.9832], ["In", 0.5455, 0.229, 0.0122], ["In", 0.7554, 0.9856, 0.0084], ["In", 0.5325, 0.7179, 0.9991], ["In", 0.7512, 0.4907, 0.0129], ["O", 0.3189, 0.4403, 0.8633], ["O", 0.3157, 0.6652, 0.5227], ["Al", 0.205, 0.7613, 0.937], ["Al", 0.0706, 0.7901, 0.8001], ["O", 0.5722, 0.045, 0.6042], ["Sc", 0.6864, 0.1617, 0.7103], ["Al", 0.8503, 0.1014, 0.6202], ["O", 0.5591, 0.2234, 0.5554], ["Sc", 0.4835, 0.3419, 0.6603], ["Al", 0.0124, 0.4051, 0.6758], ["O", 0.0645, 0.3754, 0.6267], ["Sc", 0.2223, 0.1914, 0.8287], ["O", 0.7431, 0.7605, 0.805], ["O", 0.2835, 0.1988, 0.901], ["Sc", 0.868, 0.2453, 0.8075], ["O", 0.0729, 0.8357, 0.594], ["O", 0.1172, 0.7391, 0.5104], ["O", 0.141, 0.923, 0.7735], ["O", 0.8745, 0.7715, 0.5749], ["O", 0.4155, 0.8732, 0.8675], ["O", 0.2779, 0.7551, 0.615], ["O", 0.2874, 0.5228, 0.6612], ["O", 0.393, 0.2205, 0.6216], ["Al", 0.4725, 0.1411, 0.5861], ["Al", 0.2359, 0.27, 0.717], ["O", 0.3044, 0.8751, 0.9508], ["O", 0.2363, 0.4149, 0.733], ["O", 0.9509, 0.0235, 0.9076], ["Al", 0.6397, 0.7906, 0.7675], ["Al", 0.6388, 0.9831, 0.6478], ["O", 0.6929, 0.4648, 0.7448], ["O", 0.14, 0.3049, 0.8661], ["Al", 0.1013, 0.056, 0.6647], ["O", 0.9928, 0.2712, 0.9286], ["Sc", 0.6688, 0.098, 0.5369], ["O", 0.912, 0.3439, 0.8574], ["O", 0.7425, 0.2743, 0.5248], ["O", 0.1914, 0.1813, 0.6733], ["O", 0.9349, 0.8868, 0.7656], ["O", 0.3862, 0.2605, 0.7038], ["O", 0.955, 0.5765, 0.5951], ["Al", 0.4472, 0.5042, 0.8524], ["O", 0.068, 0.8261, 0.9346], ["O", 0.602, 0.6935, 0.4871], ["Al", 0.8553, 0.7581, 0.7653], ["O", 0.8259, 0.8526, 0.9724], ["Sc", 0.8108, 0.6062, 0.5625], ["Al", 0.6057, 0.5602, 0.714], ["O", 0.2239, 0.013, 0.626], ["Al", 0.0172, 0.2483, 0.5998], ["Al", 0.6154, 0.3758, 0.781], ["O", 0.6097, 0.3398, 0.9628], ["Al", 0.4995, 0.3595, 0.927], ["O", 0.1151, 0.511, 0.7985], ["O", 0.7016, 0.9918, 0.903], ["O", 0.6392, 0.1038, 0.9807], ["O", 0.6466, 0.6547, 0.5718], ["O", 0.8567, 0.0954, 0.8355], ["Al", 0.5501, 0.5413, 0.5796], ["O", 0.5626, 0.2485, 0.7596], ["O", 0.1936, 0.7159, 0.8177], ["Al", 0.4513, 0.6066, 0.7811], ["Al", 0.3239, 0.7667, 0.8445], ["O", 0.9058, 0.336, 0.4768], ["Sc", 0.7537, 0.3771, 0.6363], ["O", 0.523, 0.2279, 0.9009], ["O", 0.4443, 0.8283, 0.5605], ["O", 0.5578, 0.4644, 0.5295], ["O", 0.5057, 0.4692, 0.8018], ["O", 0.5479, 0.9765, 0.5224], ["Sc", 0.1879, 0.5673, 0.8526], ["Al", 0.6344, 0.3522, 0.5546], ["O", 0.3366, 0.6237, 0.7478], ["O", 0.7504, 0.1936, 0.9138], ["O", 0.3894, 0.0936, 0.8379], ["O", 0.8645, 0.4206, 0.6833], ["Sc", 0.2689, 0.7924, 0.7476], ["O", 0.8531, 0.5256, 0.512], ["O", 0.0202, 0.0605, 0.7126], ["O", 0.8387, 0.3556, 0.9845], ["Al", 0.1774, 0.6137, 0.5307], ["Al", 0.435, 0.8909, 0.9211], ["Al", 0.7491, 0.7486, 0.6744], ["O", 0.7474, 0.4421, 0.9093], ["O", 0.0961, 0.6818, 0.6511], ["O", 0.024, 0.1834, 0.7878], ["O", 0.8992, 0.7369, 0.6629], ["O", 0.4818, 0.4795, 0.7044], ["Al", 0.6165, 0.107, 0.9254], ["Al", 0.6529, 0.5595, 0.9179], ["O", 0.1285, 0.1161, 0.9698], ["O", 0.6892, 0.609, 0.6744], ["Al", 0.429, 0.9663, 0.8097], ["O", 0.2202, 0.9439, 0.5391], ["O", 0.648, 0.5939, 0.9715], ["Sc", 0.6039, 0.795, 0.539], ["O", 0.0377, 0.8743, 0.8452], ["O", 0.9841, 0.3417, 0.5572], ["O", 0.1646, 0.1937, 0.5811], ["O", 0.0939, 0.5004, 0.5164], ["Al", 0.0522, 0.4705, 0.5764], ["O", 0.3775, 0.9092, 0.4787], ["O", 0.5533, 0.9056, 0.7766], ["O", 0.6401, 0.2857, 0.6722], ["O", 0.1129, 0.9065, 0.6773], ["Al", 0.2207, 0.6183, 0.6309], ["O", 0.579, 0.4116, 0.6083], ["Al", 0.0931, 0.4446, 0.7512], ["Al", 0.979, 0.1869, 0.7355], ["Al", 0.2596, 0.3511, 0.9041], ["O", 0.1763, 0.5608, 0.5827], ["O", 0.6649, 0.1103, 0.4746], ["Al", 0.3667, 0.7107, 0.5733], ["O", 0.054, 0.5225, 0.7053], ["O", 0.765, 0.4318, 0.5751], ["O", 0.8577, 0.799, 0.8863], ["O", 0.6776, 0.8444, 0.6429], ["O", 0.8549, 0.2507, 0.6159], ["O", 0.5665, 0.6631, 0.7541], ["Al", 0.3323, 0.5132, 0.711], ["Al", 0.2128, 0.0951, 0.5424], ["O", 0.4135, 0.6407, 0.8331], ["O", 0.8103, 0.0282, 0.5729], ["O", 0.0291, 0.5279, 0.8698], ["O", 0.1308, 0.0746, 0.8525], ["Al", 0.0987, 0.8594, 0.5409], ["O", 0.2735, 0.2209, 0.7691], ["O", 0.5466, 0.813, 0.9445], ["Al", 0.7868, 0.4219, 0.8569], ["O", 0.8209, 0.5524, 0.8366], ["Al", 0.0319, 0.3849, 0.8918], ["O", 0.5325, 0.4852, 0.8968], ["O", 0.7529, 0.858, 0.5121], ["O", 0.3771, 0.8594, 0.71], ["Al", 0.1847, 0.8658, 0.6305], ["Al", 0.9811, 0.8788, 0.8946], ["O", 0.2615, 0.7006, 0.8921], ["Al", 0.4105, 0.133, 0.8894], ["Al", 0.8028, 0.6976, 0.8499], ["Al", 0.0076, 0.6669, 0.6981], ["O", 0.5735, 0.0265, 0.6963], ["O", 0.0597, 0.3066, 0.7168], ["O", 0.4236, 0.5925, 0.5942], ["Sc", 0.7195, 0.8276, 0.923], ["O", 0.713, 0.3408, 0.8202], ["O", 0.9842, 0.9399, 0.5202], ["O", 0.9521, 0.6923, 0.8077], ["O", 0.3634, 0.3817, 0.9462], ["O", 0.7399, 0.8016, 0.7274], ["O", 0.8818, 0.6339, 0.7335], ["Al", 0.9686, 0.5387, 0.8164], ["O", 0.1541, 0.1321, 0.4926], ["O", 0.0011, 0.1058, 0.6261], ["Al", 0.4785, 0.952, 0.7282], ["O", 0.3634, 0.0888, 0.5521], ["O", 0.8309, 0.2047, 0.7426], ["O", 0.689, 0.6766, 0.8887], ["O", 0.0851, 0.7509, 0.7355], ["Al", 0.8574, 0.3744, 0.5293], ["O", 0.1637, 0.6644, 0.9761], ["Al", 0.8222, 0.0783, 0.8882], ["Al", 0.8578, 0.9001, 0.5482], ["Al", 0.3933, 0.9461, 0.5321], ["Sc", 0.0141, 0.0172, 0.8123], ["Al", 0.0501, 0.9091, 0.7289], ["Al", 0.7526, 0.3194, 0.9426], ["Al", 0.8399, 0.4897, 0.733], ["Al", 0.2585, 0.1597, 0.6246], ["O", 0.7608, 0.0698, 0.6613], ["Sc", 0.0937, 0.1413, 0.9094], ["O", 0.4174, 0.0531, 0.7608], ["O", 0.4752, 0.0349, 0.9233], ["O", 0.3513, 0.8446, 0.797], ["O", 0.9327, 0.4343, 0.7726], ["Al", 0.4207, 0.1982, 0.7529], ["O", 0.1529, 0.4352, 0.9285], ["Al", 0.9774, 0.7233, 0.6147]]}, "structure_after_r2scan": {"lattice_angstrom": [[11.81, 0.0, 0.0], [0.0, 11.81, 0.0], [0.0, 0.0, 32.076]], "sites_fractional": [["In", 0.019, 0.0165, 0.4633], ["In", 0.2231, 0.2324, 0.4489], ["In", 0.9724, 0.4898, 0.4665], ["In", 0.2663, 0.768, 0.4681], ["In", 0.5185, 0.0001, 0.4568], ["In", 0.7489, 0.249, 0.4554], ["In", 0.5252, 0.5349, 0.4707], ["In", 0.7368, 0.757, 0.4568], ["P", 0.1174, 0.3869, 0.4146], ["P", 0.383, 0.1302, 0.4147], ["P", 0.1306, 0.8772, 0.4177], ["P", 0.3733, 0.6235, 0.4206], ["P", 0.6223, 0.3909, 0.4181], ["P", 0.8837, 0.1203, 0.4143], ["P", 0.6248, 0.8763, 0.4071], ["P", 0.8783, 0.6334, 0.4172], ["In", 0.0012, 0.251, 0.3682], ["In", 0.2521, 0.0007, 0.3693], ["In", 0.0039, 0.7558, 0.3697], ["In", 0.2543, 0.5024, 0.3696], ["In", 0.5052, 0.2607, 0.3694], ["In", 0.7562, 0.003, 0.3672], ["In", 0.4933, 0.7429, 0.3689], ["In", 0.7529, 0.5052, 0.3698], ["P", 0.125, 0.125, 0.3222], ["P", 0.375, 0.375, 0.3222], ["P", 0.125, 0.625, 0.3222], ["P", 0.375, 0.875, 0.3222], ["P", 0.625, 0.125, 0.3222], ["P", 0.875, 0.375, 0.3222], ["P", 0.625, 0.625, 0.3222], ["P", 0.875, 0.875, 0.3222], ["In", 0.0, 0.0, 0.2761], ["In", 0.25, 0.25, 0.2761], ["In", 0.0, 0.5, 0.2761], ["In", 0.25, 0.75, 0.2761], ["In", 0.5, 0.0, 0.2761], ["In", 0.75, 0.25, 0.2761], ["In", 0.5, 0.5, 0.2761], ["In", 0.75, 0.75, 0.2761], ["P", 0.125, 0.375, 0.2301], ["P", 0.375, 0.125, 0.2301], ["P", 0.125, 0.875, 0.2301], ["P", 0.375, 0.625, 0.2301], ["P", 0.625, 0.375, 0.2301], ["P", 0.875, 0.125, 0.2301], ["P", 0.625, 0.875, 0.2301], ["P", 0.875, 0.625, 0.2301], ["In", 0.0, 0.25, 0.1841], ["In", 0.25, 0.0, 0.1841], ["In", 0.0, 0.75, 0.1841], ["In", 0.25, 0.5, 0.1841], ["In", 0.5, 0.25, 0.1841], ["In", 0.75, 0.0, 0.1841], ["In", 0.5, 0.75, 0.1841], ["In", 0.75, 0.5, 0.1841], ["P", 0.125, 0.125, 0.1381], ["P", 0.375, 0.375, 0.1381], ["P", 0.125, 0.625, 0.1381], ["P", 0.375, 0.875, 0.1381], ["P", 0.625, 0.125, 0.1381], ["P", 0.875, 0.375, 0.1381], ["P", 0.625, 0.625, 0.1381], ["P", 0.875, 0.875, 0.1381], ["In", 0.0029, 0.9985, 0.0917], ["In", 0.2484, 0.2509, 0.0888], ["In", 0.0043, 0.498, 0.0899], ["In", 0.2522, 0.7455, 0.0875], ["In", 0.4953, 0.9989, 0.0918], ["In", 0.7621, 0.2397, 0.0944], ["In", 0.4871, 0.5096, 0.0931], ["In", 0.7541, 0.7468, 0.0927], ["P", 0.122, 0.3736, 0.0397], ["P", 0.3704, 0.1185, 0.0412], ["P", 0.1179, 0.8721, 0.0438], ["P", 0.3674, 0.6102, 0.0371], ["P", 0.6245, 0.3734, 0.0602], ["P", 0.8806, 0.1211, 0.0436], ["P", 0.617, 0.8616, 0.0493], ["P", 0.8812, 0.6292, 0.0434], ["In", 0.9899, 0.2546, 0.993], ["In", 0.2288, 0.0006, 0.9948], ["In", 0.9856, 0.764, 0.9921], ["In", 0.2184, 0.4969, 0.9824], ["In", 0.5387, 0.229, 0.0134], ["In", 0.7486, 0.9844, 0.0075], ["In", 0.5244, 0.7175, 0.9997], ["In", 0.7426, 0.4913, 0.0125], ["O", 0.3007, 0.4399, 0.8632], ["O", 0.3048, 0.6624, 0.5244], ["Al", 0.1914, 0.7591, 0.9365], ["Al", 0.0493, 0.7863, 0.8001], ["O", 0.5552, 0.0437, 0.6053], ["Sc", 0.6649, 0.1585, 0.7107], ["Al", 0.8323, 0.0986, 0.6206], ["O", 0.5447, 0.2215, 0.5559], ["Sc", 0.4638, 0.3393, 0.6604], ["Al", 0.9926, 0.4005, 0.6755], ["O", 0.0471, 0.371, 0.6268], ["Sc", 0.2131, 0.188, 0.8304], ["O", 0.7234, 0.7551, 0.8049], ["O", 0.2718, 0.1983, 0.8996], ["Sc", 0.8478, 0.24, 0.8075], ["O", 0.0588, 0.8318, 0.5944], ["O", 0.1059, 0.7352, 0.5109], ["O", 0.1198, 0.9202, 0.773], ["O", 0.8596, 0.7694, 0.5755], ["O", 0.4004, 0.8695, 0.867], ["O", 0.2627, 0.7517, 0.6163], ["O", 0.2687, 0.5176, 0.662], ["O", 0.3752, 0.218, 0.6218], ["Al", 0.4571, 0.1397, 0.5867], ["Al", 0.217, 0.2649, 0.7179], ["O", 0.2908, 0.8725, 0.9499], ["O", 0.2149, 0.4095, 0.7336], ["O", 0.9357, 0.0198, 0.9081], ["Al", 0.6201, 0.7848, 0.7675], ["Al", 0.6211, 0.9794, 0.6483], ["O", 0.673, 0.4604, 0.7446], ["O", 0.1235, 0.3012, 0.8664], ["Al", 0.0824, 0.052, 0.6653], ["O", 0.9751, 0.2677, 0.9283], ["Sc", 0.6559, 0.0978, 0.537], ["O", 0.8946, 0.3402, 0.8569], ["O", 0.7266, 0.2753, 0.524], ["O", 0.1731, 0.1768, 0.6743], ["O", 0.9142, 0.8811, 0.7658], ["O", 0.3672, 0.2571, 0.7042], ["O", 0.9414, 0.5741, 0.5949], ["Al", 0.4296, 0.5031, 0.8528], ["O", 0.0539, 0.8226, 0.9341], ["O", 0.5914, 0.6928, 0.487], ["Al", 0.835, 0.7525, 0.7651], ["O", 0.8153, 0.8483, 0.972], ["Sc", 0.7966, 0.6037, 0.5627], ["Al", 0.5859, 0.5561, 0.7137], ["O", 0.2069, 0.0089, 0.6271], ["Al", 1.0, 0.2449, 0.5994], ["Al", 0.5963, 0.3722, 0.7811], ["O", 0.5956, 0.339, 0.9633], ["Al", 0.4848, 0.357, 0.9276], ["O", 0.0938, 0.5075, 0.7982], ["O", 0.6878, 0.9881, 0.9044], ["O", 0.6278, 0.1013, 0.9816], ["O", 0.6324, 0.6525, 0.5716], ["O", 0.8396, 0.0912, 0.8362], ["Al", 0.5361, 0.5397, 0.5805], ["O", 0.544, 0.2448, 0.7597], ["O", 0.1739, 0.7131, 0.8172], ["Al", 0.4319, 0.6018, 0.7809], ["Al", 0.3058, 0.7643, 0.8442], ["O", 0.8932, 0.3352, 0.4769], ["Sc", 0.734, 0.3721, 0.6362], ["O", 0.5097, 0.2248, 0.9022], ["O", 0.4318, 0.8264, 0.5612], ["O", 0.5411, 0.4633, 0.53], ["O", 0.4868, 0.4653, 0.8021], ["O", 0.5368, 0.975, 0.5229], ["Sc", 0.1683, 0.5648, 0.8516], ["Al", 0.6186, 0.3506, 0.5544], ["O", 0.316, 0.6191, 0.7484], ["O", 0.736, 0.1906, 0.9144], ["O", 0.3774, 0.0904, 0.8384], ["O", 0.8446, 0.4166, 0.6829], ["Sc", 0.2468, 0.7897, 0.7479], ["O", 0.8402, 0.5248, 0.5119], ["O", 0.9976, 0.0559, 0.7124], ["O", 0.8261, 0.3538, 0.9845], ["Al", 0.1666, 0.6103, 0.5318], ["Al", 0.4217, 0.8869, 0.9206], ["Al", 0.7299, 0.7437, 0.674], ["O", 0.7317, 0.4388, 0.9094], ["O", 0.0792, 0.679, 0.6519], ["O", 0.0006, 0.1791, 0.787], ["O", 0.8807, 0.7318, 0.6629], ["O", 0.4618, 0.4752, 0.7051], ["Al", 0.6029, 0.1035, 0.9265], ["Al", 0.6377, 0.5568, 0.9178], ["O", 0.1187, 0.1143, 0.9686], ["O", 0.6686, 0.6051, 0.674], ["Al", 0.4125, 0.9619, 0.8102], ["O", 0.2077, 0.9403, 0.539], ["O", 0.6378, 0.593, 0.9713], ["Sc", 0.5919, 0.794, 0.5392], ["O", 0.0206, 0.8723, 0.845], ["O", 0.9685, 0.3399, 0.5572], ["O", 0.1481, 0.1885, 0.5815], ["O", 0.0828, 0.4971, 0.5173], ["Al", 0.0385, 0.4673, 0.5766], ["O", 0.368, 0.9069, 0.4792], ["O", 0.533, 0.8988, 0.7768], ["O", 0.6199, 0.2827, 0.6723], ["O", 0.0939, 0.9026, 0.6779], ["Al", 0.204, 0.6151, 0.6321], ["O", 0.563, 0.4085, 0.6085], ["Al", 0.0709, 0.4389, 0.7512], ["Al", 0.9561, 0.1827, 0.7349], ["Al", 0.243, 0.3496, 0.904], ["O", 0.1624, 0.5576, 0.5837], ["O", 0.6551, 0.1075, 0.4746], ["Al", 0.3549, 0.7094, 0.5753], ["O", 0.0337, 0.5176, 0.7052], ["O", 0.7488, 0.431, 0.575], ["O", 0.8425, 0.7942, 0.886], ["O", 0.6613, 0.8414, 0.6426], ["O", 0.8359, 0.247, 0.6147], ["O", 0.5464, 0.6582, 0.7537], ["Al", 0.3117, 0.5077, 0.712], ["Al", 0.1995, 0.0915, 0.5428], ["O", 0.3964, 0.639, 0.8327], ["O", 0.7956, 0.0255, 0.5728], ["O", 0.0109, 0.5241, 0.8698], ["O", 0.1156, 0.073, 0.852], ["Al", 0.0864, 0.8556, 0.5413], ["O", 0.2569, 0.2167, 0.77], ["O", 0.5329, 0.8092, 0.9442], ["Al", 0.7684, 0.4166, 0.8569], ["O", 0.8018, 0.5469, 0.8365], ["Al", 0.0146, 0.3811, 0.8916], ["O", 0.516, 0.4832, 0.897], ["O", 0.7412, 0.8559, 0.5122], ["O", 0.3556, 0.8553, 0.7101], ["Al", 0.1688, 0.8617, 0.6318], ["Al", 0.9651, 0.8751, 0.8947], ["O", 0.2448, 0.6976, 0.8913], ["Al", 0.3986, 0.1301, 0.8898], ["Al", 0.7874, 0.6933, 0.8492], ["Al", 0.988, 0.662, 0.6983], ["O", 0.5544, 0.0205, 0.6967], ["O", 0.0373, 0.3022, 0.7167], ["O", 0.4115, 0.5918, 0.5965], ["Sc", 0.706, 0.8221, 0.9234], ["O", 0.6932, 0.3364, 0.8204], ["O", 0.9721, 0.9364, 0.5205], ["O", 0.9312, 0.6883, 0.8086], ["O", 0.3477, 0.3806, 0.9459], ["O", 0.72, 0.7953, 0.7272], ["O", 0.862, 0.6284, 0.7336], ["Al", 0.9483, 0.5333, 0.8165], ["O", 0.1439, 0.1285, 0.4925], ["O", 0.983, 0.1039, 0.6268], ["Al", 0.4582, 0.9466, 0.7284], ["O", 0.3501, 0.0865, 0.552], ["O", 0.8085, 0.2019, 0.7426], ["O", 0.6736, 0.6731, 0.8884], ["O", 0.0638, 0.7466, 0.736], ["Al", 0.8423, 0.374, 0.5292], ["O", 0.1523, 0.6617, 0.9757], ["Al", 0.8068, 0.0749, 0.889], ["Al", 0.845, 0.8979, 0.5484], ["Al", 0.3821, 0.9443, 0.5326], ["Sc", 0.9986, 0.0151, 0.8118], ["Al", 0.0279, 0.9052, 0.7288], ["Al", 0.7387, 0.3169, 0.9429], ["Al", 0.8199, 0.4847, 0.7328], ["Al", 0.2412, 0.1557, 0.6256], ["O", 0.742, 0.0677, 0.6615], ["Sc", 0.0764, 0.1386, 0.909], ["O", 0.3995, 0.0488, 0.7609], ["O", 0.4618, 0.031, 0.9236], ["O", 0.3284, 0.8448, 0.7973], ["O", 0.9121, 0.4294, 0.7725], ["Al", 0.4029, 0.1935, 0.7529], ["O", 0.1352, 0.4306, 0.929], ["Al", 0.9619, 0.7203, 0.6151]]}, "definitions": "The barrier for holes is the channel's valence edge less the insulator's, and that for electrons is the insulator's conduction edge less the channel's. By our own rule, the glass's valence edge passes over one filled level for every 20 anions, which in oxides usually puts it 0.2 to 0.7 eV under the highest, and with nitrogen can put it further. Its conduction edge passes over up to as many empty levels that are spread over fewer than ten atoms.", "run_times": ["r²SCAN and HSE06 on the channel's crystal in our DFT code (8 atoms): 28 s on 16 vCPUs (AMD EPYC).", "melt, quench and vibrations of the glass with PET-MAD, 6 runs (125 atoms): 2,991 to 3,122 s each on 4 vCPUs (AMD EPYC).", "r²SCAN relaxation of the glass in our DFT code, 6 runs (125 atoms): 108 to 453 s each on 16 vCPUs (AMD EPYC, Intel Xeon).", "levels of the glass in our DFT code, once with HSE06 and twice with dielectric-dependent PBE0, 6 runs (125 atoms): 178 to 411 s each on 16 vCPUs (AMD EPYC, Intel Xeon).", "melt and quench of the insulator on the channel with PET-MAD, 10 runs (265 atoms): 677 to 1,438 s each on 16 vCPUs (AMD EPYC, Intel Xeon).", "r²SCAN relaxation of the stack in our DFT code, 10 runs (265 atoms): 158 to 316 s each on 16 vCPUs (AMD EPYC)."]}